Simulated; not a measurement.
{"formula": "K3VO(CO3)(O2)2", "space_group": "Cm", "property": "piezoelectric response", "method": {"name": "r²SCAN, from the Berry phases and stresses of strained cells, the Born charges and the vibrations at Γ, at 0 K", "program": "dft", "known_error": "In our tests of r²SCAN on three crystals like wurtzite, d₃₃ was 2 to 20% from the measured one, and a soft crystal's coefficients, or those whose electrons' and atoms' parts largely cancel, can be much further off."}, "notes": ["The coefficients are the independent ones of one domain, in Voigt's notation, with x along a and y in the plane of a and b. e is for a held strain, and d for a free crystal. Both change sign in the inverted crystal.", "The remaining notes are on the crystal's structure and ground state.", "In a chromate or an alkali metal's vanadate, the gap in r²SCAN can be too wide, as four were by 15 to 23% in our tests."], "caution": "Some of these results are doubtful; see the notes after them.", "structure": {"cell": {"a": 8.876, "b": 9.232, "c": 5.583, "beta": 122.79}, "sites": [["K", "2a", 0, 0, 0], ["K", "4b", 0.0341, 0.2831, 0.5446], ["V", "2a", 0.4019, 0, 0.9065], ["C", "2a", 0.7416, 0, 0.2595], ["O", "2a", 0.2971, 0, 0.5618], ["O", "2a", 0.6432, 0, 0.3637], ["O", "2a", 0.6518, 0, 0.9786], ["O", "2a", 0.9099, 0, 0.4076], ["O", "4b", 0.2888, 0.1395, -0.0028], ["O", "4b", 0.4258, 0.2073, 0.9705]], "relaxed_in": "r²SCAN", "starting_structure": "a measured one from the Crystallography Open Database"}, "values": {"largest_longitudinal_e_C_per_m2": 0.23, "largest_longitudinal_d_pC_per_N": 9.5, "largest_shear_d_pC_per_N": 18.1, "size_of_hydrostatic_d_pC_per_N": 2.0, "largest_longitudinal_g_mV_m_per_N": 160, "largest_thickness_coupling_k2_percent": 1.5, "largest_shear_thickness_coupling_k2_percent": null, "largest_clamped_film_e31f_C_per_m2": 0.3, "largest_harvesting_figure_GPa": 1.5, "e_C_per_m2": {"e11": -0.05, "e12": -0.19, "e13": 0.15, "e15": 0.12, "e24": -0.06, "e26": -0.15, "e31": 0.02, "e32": -0.09, "e33": 0.12, "e35": 0.06}, "d_pC_per_N": {"d11": -2.7, "d12": -5.2, "d13": 6.0, "d15": 7.2, "d24": -3.3, "d26": -17.8, "d31": -0.5, "d32": -3.0, "d33": 3.6, "d35": 3.1}, "elastic_constants_GPa": {"C11": 42.2, "C12": 18.4, "C13": 22.8, "C22": 58.2, "C23": 26.3, "C33": 57.2, "C44": 19.1, "C55": 18.6, "C66": 8.5, "C15": 3.6, "C25": 0.8, "C35": 0.6, "C46": -0.4}}, "ground_state": {"method": "r²SCAN", "program": "dft", "energy_above_hull_meV_per_atom": 56, "magnetic_order": "none"}, "notes_on_the_results": {"notes": ["The longitudinal e is largest in size along (x, y, z) = (0.56, 0.00, 0.83), at +0.23 C/m². Of that, −0.14 comes from the electrons with the atoms held, and +0.37 from the atoms' shifts, to which the vibration at 100 cm⁻¹ (80% K and 15% O, by kinetic energy) gives +0.23.", "A plate's most nearly longitudinal thickness vibration has a coupling k² of up to 1.5%, with the plate's normal along (x, y, z) = (0.67, 0.74, −0.03). Along it, the static permittivity with the cell held is 6.5, and the stiffness against stretching is 44 GPa. A shear thickness vibration's k² is too unsure to count as a result, since a small error in the forces would change it by more than a quarter.", "In a film that its substrate holds in the plane, the transverse coefficient e₃₁,f, which is the charge on its faces for a stretch in the plane, is up to 0.30 C/m² in size, with the film's normal along (x, y, z) = (0.73, 0.00, 0.68). With that normal, e₃₁,f is −0.30 C/m² for a stretch along (x, y, z) = (0.00, 1.00, 0.00), against −0.13 for one across that. Of the −0.30, +0.13 comes from the electrons with the atoms held, and −0.43 from the atoms' shifts, to which the vibration at 100 cm⁻¹ (80% K and 15% O, by kinetic energy) gives −0.27. The harvesting figure e₃₁,f²/ε is up to 1.5 GPa, with the normal along (x, y, z) = (0.44, 0.88, 0.19), where e₃₁,f is 0.29 C/m² in size and the film's relative permittivity is 6.3.", "In size, the largest longitudinal d is 9.5 pC/N, along (x, y, z) = (0.61, 0.79, 0.04). The largest voltage coefficient g of a plate with electrodes on its faces, which is d over the free crystal's permittivity, both along its normal, is 160 mV m/N, along (x, y, z) = (0.57, 0.82, 0.00). The largest shear coefficient of any cut is 18.1 pC/N in size, with the field along b, and the shear in a plane that contains the field. The hydrostatic coefficient, which is the polarisation that an equal pressure on all sides gives, is 2.0 pC/N in size.", "Those oversensitive figures came out as follows: the shear k² 5.2%."]}, "run_times": {"this_property": ["r²SCAN DFPT Γ-point phonons, permittivity and Born charges with their ground state (13 atoms, 75 k-points, further k-points of its own for the field's response): 41 s on 16 vCPUs (Intel Xeon).", "r²SCAN single point with Berry-phase polarisation, 9 runs (13 atoms, 80 k-points): 11 to 23 s each on 4 vCPUs (AMD EPYC), summing to 2.3 min.", "Together these used 20 vCPU-minutes."]}}